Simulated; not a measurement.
{"series": "Al0.67Sc0.33N with 6 X on cation sites and 2 cation vacancies, in a cell of 48 formula units, stress-free", "what_changes": "the element X", "about": "These values are gathered from the members' own records, and the series may have further members that aren't given here. A pair of members is compared in the methods that have both. The methods disagree on it if two put it in opposite orders, each by more than any stated margin, and it's otherwise too close to tell if one is within that margin. Signs are counted likewise. A percentage is null where the mean size is within the margin. Agreement between methods doesn't show that they're right.", "quantities": [{"quantity": "the rock salt phase's energy over the wurtzite phase's, in meV per formula unit", "methods_and_checks": ["DFT, from structures that the learned potential PET-MAD proposed. Each semilocal functional has its own relaxations, and any other method is a single point on those of r²SCAN+rVV10. Rock salt's cations are always quasi-random. The nearest checks against measurements follow, for r²SCAN+rVV10. The dopant's share past which rock salt is lower than wurtzite, against where it first appears in films: 33% off on 4 values (mark 25%). This missed our marks. It's 49% against 35 to 40% in AlScN, 37% against 58% in ZnMgO, and 19% against 30% in AlCrN."], "members": [{"member": "Hf", "r²SCAN+rVV10": 17.7, "r²SCAN": 61.6, "PBEsol": -36.3, "LDA": -57.2, "HSE06": 36.8}, {"member": "Ti", "note": "The wurtzite phase isn't kept in PBEsol and LDA.", "r²SCAN+rVV10": -2.8, "r²SCAN": 41.3, "HSE06": 18.7}, {"member": "Si", "r²SCAN+rVV10": 159.8, "r²SCAN": 204.3, "PBEsol": 80.6, "LDA": 56.8, "HSE06": 170.1}, {"member": "Ge", "r²SCAN+rVV10": 127.0, "r²SCAN": 173.5, "PBEsol": 60.7, "LDA": 37.3, "HSE06": 149.6}], "agreement": {"margin": 2.0, "all methods": {"on_each_member's_sign": {"agree": 2, "disagree": 2}, "on_each_pair's_order": {"agree": 6, "disagree": 0}}, "r²SCAN against r²SCAN+rVV10": {"on_each_member's_sign": {"agree": 3, "disagree": 1}, "on_each_pair's_order": {"agree": 6, "disagree": 0}, "mean_difference": 44.8, "mean_absolute_difference_as_percent_of_the_mean_size": 58.2, "mean_absolute_difference_in_changes_between_members_as_percent_of_their_mean_size": 1.4}, "HSE06 against r²SCAN+rVV10": {"on_each_member's_sign": {"agree": 3, "disagree": 1}, "on_each_pair's_order": {"agree": 6, "disagree": 0}, "mean_difference": 18.4, "mean_absolute_difference_as_percent_of_the_mean_size": 23.9, "mean_absolute_difference_in_changes_between_members_as_percent_of_their_mean_size": 6.6}, "PBEsol against r²SCAN+rVV10": {"on_each_member's_sign": {"agree": 2, "disagree": 1}, "on_each_pair's_order": {"agree": 3, "disagree": 0}, "mean_difference": -66.5, "mean_absolute_difference_as_percent_of_the_mean_size": 65.5, "mean_absolute_difference_in_changes_between_members_as_percent_of_their_mean_size": 17.7}, "LDA against r²SCAN+rVV10": {"on_each_member's_sign": {"agree": 2, "disagree": 1}, "on_each_pair's_order": {"agree": 3, "disagree": 0}, "mean_difference": -89.2, "mean_absolute_difference_as_percent_of_the_mean_size": 87.9, "mean_absolute_difference_in_changes_between_members_as_percent_of_their_mean_size": 19.8}}}, {"quantity": "the wurtzite phase's gap, in eV", "methods_and_checks": ["DFT, from structures that the learned potential PET-MAD proposed. Each semilocal functional has its own relaxations, and any other method is a single point on those of r²SCAN+rVV10. The gap counts a defect's level. The nearest checks against measurements follow. The HSE06 gap, against AlScN, AlBN, AlYN and ZnMgO films: 12% off on 13 values (mark 10%); the changes are 39% off; 7 of 8 go the right way. This missed our marks."], "members": [{"member": "Hf", "r²SCAN+rVV10": 2.63, "r²SCAN": 2.71, "PBEsol": 2.02, "LDA": 1.88, "HSE06": 3.4}, {"member": "Ti", "note": "The wurtzite phase isn't kept in PBEsol and LDA.", "r²SCAN+rVV10": 2.45, "r²SCAN": 2.48, "HSE06": 3.27}, {"member": "Si", "r²SCAN+rVV10": 2.7, "r²SCAN": 2.73, "PBEsol": 2.33, "LDA": 2.31, "HSE06": 3.53}, {"member": "Ge", "r²SCAN+rVV10": 2.63, "r²SCAN": 2.65, "PBEsol": 2.2, "LDA": 2.26, "HSE06": 3.43}], "agreement": {"margin": 0.03, "all methods": {"on_each_member's_sign": {"agree": 4, "disagree": 0}, "on_each_pair's_order": {"agree": 4, "disagree": 1, "too_close_to_tell": 1}}, "r²SCAN against r²SCAN+rVV10": {"on_each_member's_sign": {"agree": 4, "disagree": 0}, "on_each_pair's_order": {"agree": 4, "disagree": 0, "too_close_to_tell": 2}, "mean_difference": 0.04, "mean_absolute_difference_as_percent_of_the_mean_size": 1.5, "mean_absolute_difference_in_changes_between_members_as_percent_of_their_mean_size": 24.0}, "HSE06 against r²SCAN+rVV10": {"on_each_member's_sign": {"agree": 4, "disagree": 0}, "on_each_pair's_order": {"agree": 5, "disagree": 0, "too_close_to_tell": 1}, "mean_difference": 0.805, "mean_absolute_difference_as_percent_of_the_mean_size": 30.9, "mean_absolute_difference_in_changes_between_members_as_percent_of_their_mean_size": 26.7}, "PBEsol against r²SCAN+rVV10": {"on_each_member's_sign": {"agree": 3, "disagree": 0}, "on_each_pair's_order": {"agree": 2, "disagree": 0, "too_close_to_tell": 1}, "mean_difference": -0.47, "mean_absolute_difference_as_percent_of_the_mean_size": 17.7, "mean_absolute_difference_in_changes_between_members_as_percent_of_their_mean_size": 342.9}, "LDA against r²SCAN+rVV10": {"on_each_member's_sign": {"agree": 3, "disagree": 0}, "on_each_pair's_order": {"agree": 2, "disagree": 0, "too_close_to_tell": 1}, "mean_difference": -0.503, "mean_absolute_difference_as_percent_of_the_mean_size": 19.0, "mean_absolute_difference_in_changes_between_members_as_percent_of_their_mean_size": 542.9}}}, {"quantity": "the barrier to uniform reversal by the layered hexagonal structure, in meV per formula unit", "methods_and_checks": ["DFT, from structures that the learned potential PET-MAD proposed. Each semilocal functional has its own relaxations, and any other method is a single point on those of r²SCAN+rVV10. A barrier is its top over the starting state, so it leaves out the larger climb from any lower structure on the way. Barriers have no measured values. The nearest checks against measurements follow, for r²SCAN+rVV10. The steepest slope of a uniform reversal's energy against its polarisation, in stress-free cells, against alloy films' coercive fields: 4.0 times as large on 9 values (mark 50%). This missed our marks. In clamped AlScN it's 6 times. Films switch by nuclei and moving walls. That slope's relative changes, against those of coercive fields: the changes are 39% off; 12 of 14 go the right way. This met our marks."], "members": [{"member": "Hf", "note": "No value, as the reversed state had 1 of its 24 columns turn back."}, {"member": "Ti", "note": "The wurtzite phase isn't kept in PBEsol and LDA.", "r²SCAN+rVV10": 17.2, "r²SCAN": 23.8, "HSE06": 16.3}, {"member": "Si", "r²SCAN+rVV10": 126.5, "r²SCAN": 137.1, "PBEsol": 87.4, "LDA": 79.1, "HSE06": 124.8}, {"member": "Ge", "r²SCAN+rVV10": 112.0, "r²SCAN": 122.8, "PBEsol": 78.3, "LDA": 71.4, "HSE06": 113.2}], "agreement": {"margin": 2.0, "all methods": {"on_each_member's_sign": {"agree": 3, "disagree": 0}, "on_each_pair's_order": {"agree": 3, "disagree": 0}}, "r²SCAN against r²SCAN+rVV10": {"on_each_member's_sign": {"agree": 3, "disagree": 0}, "on_each_pair's_order": {"agree": 3, "disagree": 0}, "mean_difference": 9.33, "mean_absolute_difference_as_percent_of_the_mean_size": 11.0, "mean_absolute_difference_in_changes_between_members_as_percent_of_their_mean_size": 3.8}, "HSE06 against r²SCAN+rVV10": {"on_each_member's_sign": {"agree": 3, "disagree": 0}, "on_each_pair's_order": {"agree": 3, "disagree": 0}, "mean_difference": -0.467, "mean_absolute_difference_as_percent_of_the_mean_size": 1.5, "mean_absolute_difference_in_changes_between_members_as_percent_of_their_mean_size": 2.7}, "PBEsol against r²SCAN+rVV10": {"on_each_member's_sign": {"agree": 2, "disagree": 0}, "on_each_pair's_order": {"agree": 1, "disagree": 0}, "mean_difference": -36.4, "mean_absolute_difference_as_percent_of_the_mean_size": 30.5, "mean_absolute_difference_in_changes_between_members_as_percent_of_their_mean_size": 37.2}, "LDA against r²SCAN+rVV10": {"on_each_member's_sign": {"agree": 2, "disagree": 0}, "on_each_pair's_order": {"agree": 1, "disagree": 0}, "mean_difference": -44.0, "mean_absolute_difference_as_percent_of_the_mean_size": 36.9, "mean_absolute_difference_in_changes_between_members_as_percent_of_their_mean_size": 46.9}}}, {"quantity": "the barrier on the lowest free path found, in meV per formula unit", "methods_and_checks": ["DFT, from structures that the learned potential PET-MAD proposed. Each semilocal functional has its own relaxations, and any other method is a single point on those of r²SCAN+rVV10. A barrier is its top over the starting state, so it leaves out the larger climb from any lower structure on the way. On a free path the rows of atoms needn't reverse in step, so its barrier depends on the cell's size. The main method is r²SCAN+rVV10. The other methods have only the saddle that is highest in the main one. Barriers have no measured values. The nearest checks against measurements follow, for r²SCAN+rVV10. The steepest slope of a uniform reversal's energy against its polarisation, in stress-free cells, against alloy films' coercive fields: 4.0 times as large on 9 values (mark 50%). This missed our marks. In clamped AlScN it's 6 times. Films switch by nuclei and moving walls. That slope's relative changes, against those of coercive fields: the changes are 39% off; 12 of 14 go the right way. This met our marks."], "members": [{"member": "Hf", "note": "No value, for a reason that its own record gives."}, {"member": "Ti", "note": "The wurtzite phase isn't kept in PBEsol and LDA. Its own record lists a doubt. The free path's top lies at 0.07 eV a cell in PET-MAD and 0.53 in r²SCAN+rVV10, where an atom has moved 0.17 Å from the path. So the search is a poor guide here, and it wasn't tested that this saddle still joins the two states.", "r²SCAN+rVV10": 11.4, "r²SCAN": 18.6, "HSE06": 10.7}, {"member": "Si", "r²SCAN+rVV10": 42.3, "r²SCAN": 42.3, "PBEsol": 36.3, "LDA": 34.6, "HSE06": 39.4}, {"member": "Ge", "r²SCAN+rVV10": 49.5, "r²SCAN": 49.7, "PBEsol": 43.6, "LDA": 42.4, "HSE06": 47.4}], "agreement": {"margin": 2.0, "all methods": {"on_each_member's_sign": {"agree": 3, "disagree": 0}, "on_each_pair's_order": {"agree": 3, "disagree": 0}}, "r²SCAN against r²SCAN+rVV10": {"on_each_member's_sign": {"agree": 3, "disagree": 0}, "on_each_pair's_order": {"agree": 3, "disagree": 0}, "mean_difference": 2.47, "mean_absolute_difference_as_percent_of_the_mean_size": 7.2, "mean_absolute_difference_in_changes_between_members_as_percent_of_their_mean_size": 18.9}, "HSE06 against r²SCAN+rVV10": {"on_each_member's_sign": {"agree": 3, "disagree": 0}, "on_each_pair's_order": {"agree": 3, "disagree": 0}, "mean_difference": -1.9, "mean_absolute_difference_as_percent_of_the_mean_size": 5.5, "mean_absolute_difference_in_changes_between_members_as_percent_of_their_mean_size": 5.8}, "PBEsol against r²SCAN+rVV10": {"on_each_member's_sign": {"agree": 2, "disagree": 0}, "on_each_pair's_order": {"agree": 1, "disagree": 0}, "mean_difference": -5.95, "mean_absolute_difference_as_percent_of_the_mean_size": 13.0, "mean_absolute_difference_in_changes_between_members_as_percent_of_their_mean_size": 1.4}, "LDA against r²SCAN+rVV10": {"on_each_member's_sign": {"agree": 2, "disagree": 0}, "on_each_pair's_order": {"agree": 1, "disagree": 0}, "mean_difference": -7.4, "mean_absolute_difference_as_percent_of_the_mean_size": 16.1, "mean_absolute_difference_in_changes_between_members_as_percent_of_their_mean_size": 8.3}}}, {"quantity": "the polarisation that reverses by the layered hexagonal structure, in μC/cm²", "methods_and_checks": ["DFT, from structures that the learned potential PET-MAD proposed. Each semilocal functional has its own relaxations, and any other method is a single point on those of r²SCAN+rVV10. The nearest checks against measurements follow, for r²SCAN+rVV10. The polarisation, against the remanent one of AlScN, AlBN, AlYN, AlGdN, GaScN and ZnMgO films: 7% off on 15 values (mark 10%); the changes are 37% off; 6 of 6 go the right way. This met our marks."], "members": [{"member": "Hf", "note": "No value, as the reversed state had 1 of its 24 columns turn back."}, {"member": "Ti", "note": "The wurtzite phase isn't kept in PBEsol and LDA.", "r²SCAN+rVV10": 78.8, "r²SCAN": 82.0}, {"member": "Si", "r²SCAN+rVV10": 109.9, "r²SCAN": 110.6, "PBEsol": 108.2, "LDA": 108.6}, {"member": "Ge", "r²SCAN+rVV10": 107.7, "r²SCAN": 108.5, "PBEsol": 106.2, "LDA": 106.4}], "agreement": {"margin": 0.3, "all methods": {"on_each_member's_sign": {"agree": 3, "disagree": 0}, "on_each_pair's_order": {"agree": 3, "disagree": 0}}, "r²SCAN against r²SCAN+rVV10": {"on_each_member's_sign": {"agree": 3, "disagree": 0}, "on_each_pair's_order": {"agree": 3, "disagree": 0}, "mean_difference": 1.57, "mean_absolute_difference_as_percent_of_the_mean_size": 1.6, "mean_absolute_difference_in_changes_between_members_as_percent_of_their_mean_size": 8.0}, "PBEsol against r²SCAN+rVV10": {"on_each_member's_sign": {"agree": 2, "disagree": 0}, "on_each_pair's_order": {"agree": 1, "disagree": 0}, "mean_difference": -1.6, "mean_absolute_difference_as_percent_of_the_mean_size": 1.5, "mean_absolute_difference_in_changes_between_members_as_percent_of_their_mean_size": 9.1}, "LDA against r²SCAN+rVV10": {"on_each_member's_sign": {"agree": 2, "disagree": 0}, "on_each_pair's_order": {"agree": 1, "disagree": 0}, "mean_difference": -1.3, "mean_absolute_difference_as_percent_of_the_mean_size": 1.2, "mean_absolute_difference_in_changes_between_members_as_percent_of_their_mean_size": 0.0}}}]}